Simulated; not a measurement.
{"formula": "Cr3Se2S2", "space_group": "C2/m", "property": "orbital make-up of the electronic states", "method": {"name": "r²SCAN, with Löwdin's projections of the states", "program": "our DFT code", "known_error": "In our tests on 61 crystals, our DFT code and VASP agreed within 0.05 eV on a centre and 1 point on a share nine times in ten, but another choice of orbitals often changes a share by 10 to 60% of itself, and typically moves a centre by 0.1 eV, or by 0.3 for an early metal's d and 0.7 for a metal's p."}, "notes": ["Our DFT code projects the states on free atoms' orbitals, made orthogonal by Löwdin's method, and our own script averages over energy, so counts and shares are approximate.", "A shell's centre is the mean energy of the middle 80% of its filled states, over all its element's atoms, and its marks are the means around their 10% and 90% points. Its count includes its share of the bonds, so a formally empty shell has one too.", "Energies are from the Fermi level, and states are counted down to −17 eV. A shell may have gaps between its marks, so its centre is a mean and needn't be a level. Weight in a distant band can pull a mark far out, and the centre too.", "Densities of states are of both spins, and are converged to about 5%, except beside narrow peaks and in dips. Those at the Fermi level are averaged over about 0.1 eV, so beside a steep edge they take in its tail.", "The rest of the states lies in shells that aren't named, such as most elements' outer s, or in no orbital, as between the atoms. Most metals' empty p shells aren't projected on, so their neighbours' counts and shares take in part of that weight.", "These states are calculated without spin–orbit coupling, which would split Se 4p.", "The remaining notes are on the crystal's structure and ground state.", "Without a U, r²SCAN can turn an insulating sulfide or selenide with moments into a metal, as r²SCAN did GaV₄S₈ in our tests, though most such metals had no gap in HSE06 either.", "r²SCAN can give a metal moments that are too large, or that the real one lacks, and can choose the wrong order.", "r²SCAN's large moments on Cr made several metals' volumes over 5% too large in our tests."], "structure": {"cell": {"a": 13.129, "b": 3.61, "c": 6.24, "beta": 116.73}, "sites": [["Cr", "2a", 0, 0, 0], ["Cr", "4i", 0.2637, 0, 0.2377], ["Se", "4i", 0.367, 0, 0.7029], ["S", "4i", 0.1312, 0, 0.8183]], "relaxed_in": "r²SCAN", "starting_structure": "a calculated one from the Alexandria database"}, "values": {"filled_shells": {"Cr 3d": {"electrons_per_atom": 4.7, "centre_eV": -2.9, "lower_mark_eV": -5.7, "upper_mark_eV": -1.3}, "Se 4p": {"electrons_per_atom": 4.7, "centre_eV": -3.99, "lower_mark_eV": -6.1, "upper_mark_eV": -1.9}, "S 3p": {"electrons_per_atom": 4.7, "centre_eV": -4.2, "lower_mark_eV": -6.0, "upper_mark_eV": -2.0}}, "states_at_the_fermi_level_per_eV_per_atom": 0.28, "mean_states_per_eV_per_atom_in_ranges_from_the_fermi_level": {"−1.5 to 0 eV": 0.28, "−0.3 to 0 eV": 0.22, "0 to 0.3 eV": 0.36, "0 to 1.5 eV": 0.55}, "shares_at_the_fermi_level_percent": {"Cr 3d": 61, "S 3p": 15, "Se 4p": 15, "the rest": 9}, "states_at_the_fermi_level_per_eV_per_atom_of_its_element": {"Cr 3d": 0.39, "Se 4p": 0.14, "S 3p": 0.15}}, "ground_state": {"method": "r²SCAN", "program": "our DFT code", "energy_above_hull_meV_per_atom": 0, "magnetic_order": "ferromagnetic"}, "notes_on_the_results": {"notes": ["Within 1.5 eV of the Fermi level the density of states, per eV and atom and averaged over about 0.1 eV, is highest (1.04) at the upper end of that range. Within 1.5 eV of the Fermi level it is lowest (0.022) at −0.85 eV."]}, "run_times": {"this_property": ["Our DFT code, r²SCAN single point with density of states (7 atoms, 700 k-points, 4,332-point k-mesh for the density of states, spin-polarised): 91 s on 16 vCPUs (AMD EPYC)."]}}